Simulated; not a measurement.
{"formula": "CeNiC2", "space_group": "Amm2", "property": "surface energy and work function", "of": {"face": "(1 0 0)", "terminations": ["half a plane of Ce, with NiC2 at 1.93 Å beneath it as cut", "half a plane of Ce, with NiC2 at 1.93 Å beneath it as cut"], "pattern": "1 of 2 that end so"}, "method": {"name": "r²SCAN on a slab", "program": "dft"}, "notes": ["The cut leaves half of one plane on each side, and a face that ends in a whole plane can have very different values.", "The cut breaks 29.4 Ce–C (2.73 to 2.78 Å), 22.0 Ce–Ni (3.04 to 3.07 Å) and 7.3 Ce–Ce (3.77 Å) bonds per nm², for the two new faces together.", "The slab's two sides end in the same planes, but their atoms may lie differently, so its energy and stress are their means, and any pair of numbers has one for each.", "The slab is bare and stoichiometric. A learned potential (PET-OMat) chose its cut and starting positions, from which r²SCAN relaxed it, with its middle held.", "The remaining notes are on the crystal's structure and ground state.", "r²SCAN leaves the 4f electron of trivalent Ce at the Fermi level, which can make an insulator a metal. A partly filled 4f shell has several states in r²SCAN, and a calculation can end in one that is up to 0.1 eV per atom above the lowest.", "r²SCAN can give a metal moments that are too large, or that the real one lacks, and can choose the wrong order."], "caution": "Some of these results are doubtful; see the notes after them.", "values": {"mean_surface_energy_J_per_m2": null, "work_function_eV": null}, "structure": {"cell": {"a": 3.87, "b": 4.506, "c": 6.047}, "sites": [["Ce", "2a", 0, 0, 0], ["Ni", "2b", 0.5, 0, 0.3943], ["C", "4e", 0.5, 0.1524, 0.7036]], "relaxed_in": "r²SCAN", "starting_structure": "a calculated one from the Materials Project", "slab": {"atoms": 48, "thickness_A": 11.6, "surface_cell": {"a": 4.51, "b": 12.09, "gamma": 90.0}}}, "ground_state": {"method": "r²SCAN", "program": "dft", "energy_above_hull_meV_per_atom": 0, "magnetic_order": "antiferromagnetic", "kind_of_order_is_decided_in_this_method": false}, "notes_on_the_results": {"notes": ["Those differ slightly, which adds to the error of any difference between the runs, and can by itself fail a check.", "The slab, or the cell that it's set against, may not have kept the crystal's state of spins and orbitals. So its figures are unreliable, and none is given as a value.", "The remaining notes are on the crystal's structure and ground state.", "Learned potentials relaxed some other structures of this formula and put them higher, and DFT didn't calculate them, so one may still be lower.", "The magnetic order is undecided, since the states that were compared may fill their orbitals differently."], "on_the_method": {"known_error": "None applies, since it gives no value."}}, "run_times": {"this_property": ["The learned potential PET-OMat, first guess at the structure, which DFT may not use (8 atoms): 17 s on 4 vCPUs (Intel Xeon).", "The learned potential PET-OMat, screening and relaxations of candidate slabs, 3 runs (at most 96 atoms): from 64 s (1 face) to 4.0 min (12 faces) on 16 vCPUs, summing to 6.5 min.", "r²SCAN relaxation in a fixed cell, 2 runs (spin-polarised, cell with vacuum, 7 steps): 2.7 min (32 atoms, 35 k-points) and 20 min (48 atoms, 24 k-points) on 16 vCPUs.", "r²SCAN single point, 3 runs (spin-polarised): from 6 s (8 atoms, 1,836 k-points) to 23 s (32 atoms, 80 k-points, cell with vacuum) on one H100 GPU, summing to 35 s.", "r²SCAN single point, 5 runs (spin-polarised): from 26 s (8 atoms, 1,800 k-points) to 11 min (48 atoms, 54 k-points, cell with vacuum) on 16 vCPUs, summing to 20 min.", "r²SCAN relaxation in a fixed cell, with its SCF unconverged, 4 runs (spin-polarised, cell with vacuum): from 3.8 min (24 atoms, 49 k-points) to 21 min (48 atoms, 25 k-points) on 16 vCPUs, summing to 46 min.", "r²SCAN relaxation in a fixed cell, 4 runs (spin-polarised, cell with vacuum): from 22 min (24 atoms, 49 k-points, 7 steps) to 2.9 h (48 atoms, 24 k-points, 7 steps) on 32 vCPUs (Intel Xeon), summing to 6.2 h.", "r²SCAN single point, 2 runs (24 atoms, spin-polarised, cell with vacuum): 34 min (108 k-points) and 94 min (100 k-points) on 16 vCPUs.", "r²SCAN single point, 2 runs (48 atoms, spin-polarised, cell with vacuum): 73 min (56 k-points) and 2.3 h (60 k-points) on 32 vCPUs.", "r²SCAN single point, with its SCF unconverged, 2 runs (48 atoms, spin-polarised, cell with vacuum): 1.8 h (56 k-points) and 2.1 h (60 k-points) on 16 vCPUs (Intel Xeon).", "Together these used 433 vCPU-hours and 35 s of an H100.", "These runs were for 6 cuts of its faces together."]}}